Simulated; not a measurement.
{"material": "PbZrO₃/SrSnO₃ on PrScO₃(001)", "family": "junctions of perovskite oxides", "design": {"substrate": "PrScO3", "face": "001", "first": "PbZrO3", "second": "SrSnO3"}, "junction": "PbZrO₃/SrSnO₃ on PrScO₃(001)", "structure": "perovskite", "substrate": "PrScO₃", "face": "(001)", "method": {"program": "dft", "version": "0.2.0 for most permittivities and relaxations of superlattices", "settings": "PAW at 520 eV. Each layer is relaxed in r²SCAN as a strained bulk crystal. Its band edges are those of a dielectric-dependent hybrid, which is PBE0 with its share of exact exchange set once to the inverse of the layer's electronic permittivity in r²SCAN. r²SCAN adds the shifts from a finer k-mesh and from spin–orbit coupling. The potentials at the atoms of an r²SCAN superlattice line up the two layers, whose middles are held while the interfaces relax, and the barriers are the mean of its two interfaces'."}, "check_against_measurements": {"summary": "The barrier for holes was compared with five measured junctions (Schafranek et al., 2011; Treske et al., 2015; Baniecki et al., 2017; Kim et al., 2019; Hoffmann et al., 2026), which are too few for a verdict. Two of the five are photoemission values that their authors think 0.3 and 0.4 eV too small, and two more junctions were left out since laboratories disagree. Its mean error was 0.58 eV in a value, more than the measured values' mean size of 0.34 eV, and 0.43 eV in a change between two junctions, which beats predicting no change (0.73 eV) only through one of the five. Two barriers calculated as 1.1 eV were measured as 0.16 and 0.30 eV, and one calculated as −0.54 eV as 0.15 eV. HSE06, which hadn't been chosen beforehand, did better on the same five, with 0.37 eV in a value and 0.16 eV in a change. The barrier for electrons did worse than predicting no change, with a mean error of 1.2 eV on six junctions, whose values were derived from valence offsets and gaps, or from tunnelling fits that their authors call underestimates (Kim et al., 2017 and 2019; Cho et al., 2021). Alloys and the gaps are unchecked.", "properties": {"barrier for holes": {"bar": "missed, with too few cases, an error in a change of 0.43 eV, against a bar of 0.35 and 0.73 for predicting no change, and an error in a value of 0.58 eV, against a bar of 0.17", "least_change_taken_as_resolved": "0.75 eV"}}, "failed": {"barrier for electrons": "an error in a change of 0.83 eV, against a bar of 0.13 and 0.27 for predicting no change"}}, "warnings": "An alloy is one small ordered cell, the interfaces are undoped, and the atoms don't vibrate. Whether a layer could be grown, or would relax its strain, separate or take another structure, is untested. Each bulk layer keeps a centre of inversion, so a ferroelectric is calculated unpolarised. The superlattice's free planes can polarise. In five junctions with a titanate, barring their moves in the plane changed the r²SCAN line-up by up to 0.05 eV. Relaxed in the DFT code's r²SCAN, eleven alloys' lattice constants lay from 0.1% below to 0.8% above the interpolated ones, so an alloy's strains can be out by that much. Two B cations in equal amounts are in rock-salt order, whose gap may be far from a random alloy's. The layers share an AO plane at one interface and a BO₂ plane at the other, and the barriers are the mean of the two. Those planes leave no charge even where the cations' valences differ, so any electron gas is left out.", "definitions": "The barrier for electrons is the second layer's conduction edge less the first's, and that for holes is the first's valence edge less the second's. Of the four methods, the last is the result, and the only one that the check against measurements speaks of. The substrate only sets the lattice in the plane. Strain is positive under tension, against a lattice that in an alloy is interpolated linearly between calculated ones.", "barriers_from_the_first_layer_into_the_second_eV": {"r²SCAN": {"electrons": -1.057, "holes": 0.691}, "HSE06": {"electrons": -1.082, "holes": 1.071}, "dielectric-dependent hybrid": {"electrons": -0.87, "holes": 1.477}, "that hybrid with spin–orbit coupling": {"electrons": -0.507, "holes": 1.472}}, "calculated_alignment": "staggered (type II)", "layers": [{"material": "PbZrO₃", "is_an_ordered_model_of_an_alloy": false, "strains_along_the_cell_vectors_in_the_plane_percent": [-2.36, -2.36], "principal_strains_in_the_plane_percent": [-2.36, -2.36], "strain_along_the_growth_percent": 2.26, "mean_bonds_A": {"Zr–O": 2.095}, "mean_B_O_B_angles_degrees": {"in the plane": 153.8, "across the plane": 161.7}, "electronic_permittivity_r2scan": 5.95, "share_of_exact_exchange": 0.168, "orbitals_of_the_edges_r2scan": {"valence": {"O 2p": 0.754, "Pb 6s": 0.237}, "conduction": {"O 2s": 0.146, "O 2p": 0.086, "Zr 4s": 0.011, "Zr 5s": 0.011, "Zr 4d": 0.055, "Pb 6p": 0.689}}, "gap_eV": {"r²SCAN": 3.033, "HSE06": 3.592, "dielectric-dependent hybrid": 3.719, "that hybrid with spin–orbit coupling": 3.365}, "structure_before_relaxing_A": {"symbols": ["O", "O", "O", "O", "O", "O", "O", "O", "O", "O", "O", "O", "Zr", "Zr", "Zr", "Zr", "Pb", "Pb", "Pb", "Pb"], "cell": [[5.708, 0.0, 0.0], [0.0, 5.708, 0.0], [0.0, 0.0, 8.386347]], "positions": [[1.2843, 1.5697, -0.209671], [4.1383, 1.2843, 0.209671], [1.5697, 4.4237, -0.209671], [4.4237, 4.1383, 0.209671], [0.285383, 0.0, 2.096587], [2.568617, 2.854, 2.096587], [1.2843, 1.5697, 4.402845], [4.1383, 1.2843, 3.983502], [1.5697, 4.4237, 4.402845], [4.4237, 4.1383, 3.983502], [-0.285383, 0.0, 6.289761], [3.139383, 2.854, 6.289761], [0.0, 0.0, 0.0], [2.854, 2.854, 0.0], [0.0, 0.0, 4.193174], [2.854, 2.854, 4.193174], [2.854, 0.0, 2.096587], [0.0, 2.854, 2.096587], [2.854, 0.0, 6.289761], [0.0, 2.854, 6.289761]]}, "structure_after_relaxing_A": {"symbols": ["O", "O", "O", "O", "O", "O", "O", "O", "O", "O", "O", "O", "Zr", "Zr", "Zr", "Zr", "Pb", "Pb", "Pb", "Pb"], "cell": [[5.708, 0.0, 0.0], [0.0, 5.708, 0.0], [0.0, 0.0, 8.453505]], "positions": [[1.137531, 1.714805, 8.220663], [3.991531, 1.139195, 0.232841], [1.716469, 4.568805, 8.220663], [4.570469, 3.993195, 0.232841], [0.337123, 0.049406, 2.113376], [2.516877, 2.903406, 2.113376], [1.137531, 1.714805, 4.459594], [3.991531, 1.139195, 3.993911], [1.716469, 4.568805, 4.459594], [4.570469, 3.993195, 3.993911], [5.370877, -0.049406, 6.340128], [3.191123, 2.804594, 6.340128], [0.0, -0.0, -0.0], [2.854, 2.854, -0.0], [0.0, -0.0, 4.226752], [2.854, 2.854, 4.226752], [2.835691, -0.102334, 2.113376], [0.018309, 2.751666, 2.113376], [2.872309, 0.102334, 6.340128], [-0.018309, 2.956334, 6.340128]]}}, {"material": "SrSnO₃", "is_an_ordered_model_of_an_alloy": false, "strains_along_the_cell_vectors_in_the_plane_percent": [-0.26, -0.26], "principal_strains_in_the_plane_percent": [-0.26, -0.26], "strain_along_the_growth_percent": 0.15, "mean_bonds_A": {"Sn–O": 2.058}, "mean_B_O_B_angles_degrees": {"in the plane": 158.0, "across the plane": 158.5}, "electronic_permittivity_r2scan": 3.97, "share_of_exact_exchange": 0.252, "orbitals_of_the_edges_r2scan": {"valence": {"O 2p": 0.992, "Sr 4p": 0.006}, "conduction": {"O 2s": 0.238, "O 2p": 0.206, "Sn 5s": 0.457, "Sr 4s": 0.008, "Sr 5s": 0.092}}, "gap_eV": {"r²SCAN": 2.667, "HSE06": 3.582, "dielectric-dependent hybrid": 4.326, "that hybrid with spin–orbit coupling": 4.331}, "structure_before_relaxing_A": {"symbols": ["O", "O", "O", "O", "O", "O", "O", "O", "O", "O", "O", "O", "Sn", "Sn", "Sn", "Sn", "Sr", "Sr", "Sr", "Sr"], "cell": [[5.708, 0.0, 0.0], [0.0, 5.708, 0.0], [0.0, 0.0, 8.106755]], "positions": [[1.2843, 1.5697, -0.202657], [4.1383, 1.2843, 0.202657], [1.5697, 4.4237, -0.202657], [4.4237, 4.1383, 0.202657], [0.285416, 0.0, 2.026689], [2.568584, 2.854, 2.026689], [1.2843, 1.5697, 4.256035], [4.1383, 1.2843, 3.85072], [1.5697, 4.4237, 4.256035], [4.4237, 4.1383, 3.85072], [-0.285416, 0.0, 6.080067], [3.139416, 2.854, 6.080067], [0.0, 0.0, 0.0], [2.854, 2.854, 0.0], [0.0, 0.0, 4.053378], [2.854, 2.854, 4.053378], [2.854, 0.0, 2.026689], [0.0, 2.854, 2.026689], [2.854, 0.0, 6.080067], [0.0, 2.854, 6.080067]]}, "structure_after_relaxing_A": {"symbols": ["O", "O", "O", "O", "O", "O", "O", "O", "O", "O", "O", "O", "Sn", "Sn", "Sn", "Sn", "Sr", "Sr", "Sr", "Sr"], "cell": [[5.708, 0.0, 0.0], [0.0, 5.708, 0.0], [0.0, 0.0, 8.106422]], "positions": [[1.233996, 1.618288, 7.82329], [4.087996, 1.235712, 0.283132], [1.620004, 4.472288, 7.82329], [4.474004, 4.089712, 0.283132], [0.377557, 0.073893, 2.026605], [2.476443, 2.927893, 2.026605], [1.233996, 1.618288, 4.336343], [4.087996, 1.235712, 3.770079], [1.620004, 4.472288, 4.336343], [4.474004, 4.089712, 3.770079], [5.330443, -0.073893, 6.079816], [3.231557, 2.780107, 6.079816], [0.0, 0.0, -0.0], [2.854, 2.854, -0.0], [0.0, 0.0, 4.053211], [2.854, 2.854, 4.053211], [2.884864, -0.151846, 2.026605], [-0.030864, 2.702154, 2.026605], [2.823136, 0.151846, 6.079816], [0.030864, 3.005846, 6.079816]]}}], "superlattice": {"thicknesses_A": {"PbZrO₃": 23.2, "SrSnO₃": 26.3}, "atoms_held": [1, 3, 6, 8, 11, 14, 17, 20, 23, 26, 29, 31, 34, 36, 39, 42, 45, 48, 51, 53, 56, 59, 63, 66, 70, 73, 76, 79, 82, 85, 89, 92, 95, 98, 102, 105, 108, 111, 115, 118], "structure_before_relaxing_A": {"symbols": ["O", "O", "O", "O", "O", "O", "O", "O", "O", "O", "O", "O", "O", "O", "O", "O", "O", "O", "O", "O", "O", "O", "O", "O", "O", "O", "O", "O", "O", "O", "O", "O", "O", "Zr", "Zr", "Zr", "Zr", "Zr", "Zr", "Zr", "Zr", "Zr", "Zr", "Zr", "Pb", "Pb", "Pb", "Pb", "Pb", "Pb", "Pb", "Pb", "Pb", "Pb", "Pb", "O", "O", "O", "O", "O", "O", "O", "O", "O", "O", "O", "O", "O", "O", "O", "O", "O", "O", "O", "O", "O", "O", "O", "O", "O", "O", "O", "O", "O", "O", "O", "O", "O", "O", "O", "O", "O", "O", "O", "Sn", "Sn", "Sn", "Sn", "Sn", "Sn", "Sn", "Sn", "Sn", "Sn", "Sn", "Sn", "Sn", "Sr", "Sr", "Sr", "Sr", "Sr", "Sr", "Sr", "Sr", "Sr", "Sr", "Sr", "Sr", "Sr"], "cell": [[5.708, 0.0, 0.0], [0.0, 5.708, 0.0], [0.0, 0.0, 49.59301]], "positions": [[1.137531, 1.714805, 49.360169], [1.137531, 1.714805, 8.220663], [1.137531, 1.714805, 16.674168], [3.991531, 1.139195, 8.686346], [3.991531, 1.139195, 17.139851], [1.716469, 4.568805, 49.360169], [1.716469, 4.568805, 8.220663], [1.716469, 4.568805, 16.674168], [4.570469, 3.993195, 8.686346], [4.570469, 3.993195, 17.139851], [0.337123, 0.049406, 2.113376], [0.337123, 0.049406, 10.566881], [0.337123, 0.049406, 19.020386], [2.516877, 2.903406, 2.113376], [2.516877, 2.903406, 10.566881], [2.516877, 2.903406, 19.020386], [1.137531, 1.714805, 4.459594], [1.137531, 1.714805, 12.913099], [1.137531, 1.714805, 21.366604], [3.991531, 1.139195, 3.993911], [3.991531, 1.139195, 12.447416], [3.991531, 1.139195, 20.900921], [1.716469, 4.568805, 4.459594], [1.716469, 4.568805, 12.913099], [1.716469, 4.568805, 21.366604], [4.570469, 3.993195, 3.993911], [4.570469, 3.993195, 12.447416], [4.570469, 3.993195, 20.900921], [5.370877, 5.658594, 6.340128], [5.370877, 5.658594, 14.793633], [3.191123, 2.804594, 6.340128], [3.191123, 2.804594, 14.793633], [3.191123, 2.804594, 23.247138], [0.0, 0.0, 0.0], [0.0, 0.0, 8.453505], [0.0, 0.0, 16.90701], [2.854, 2.854, 8.453505], [2.854, 2.854, 16.90701], [0.0, 0.0, 4.226752], [0.0, 0.0, 12.680257], [0.0, 0.0, 21.133762], [2.854, 2.854, 4.226752], [2.854, 2.854, 12.680257], [2.854, 2.854, 21.133762], [2.835691, 5.605666, 2.113376], [2.835691, 5.605666, 10.566881], [2.835691, 5.605666, 19.020386], [0.018309, 2.751666, 2.113376], [0.018309, 2.751666, 10.566881], [0.018309, 2.751666, 19.020386], [2.872309, 0.102334, 6.340128], [2.872309, 0.102334, 14.793633], [5.689691, 2.956334, 6.340128], [5.689691, 2.956334, 14.793633], [5.689691, 2.956334, 23.247138], [1.233996, 1.618288, 24.990612], [1.233996, 1.618288, 33.097034], [1.233996, 1.618288, 41.203456], [4.087996, 1.235712, 25.556876], [4.087996, 1.235712, 33.663298], [4.087996, 1.235712, 41.76972], [4.087996, 1.235712, 0.283132], [1.620004, 4.472288, 24.990612], [1.620004, 4.472288, 33.097034], [1.620004, 4.472288, 41.203456], [4.474004, 4.089712, 25.556876], [4.474004, 4.089712, 33.663298], [4.474004, 4.089712, 41.76972], [4.474004, 4.089712, 0.283132], [0.377557, 0.073893, 27.300349], [0.377557, 0.073893, 35.406771], [0.377557, 0.073893, 43.513193], [2.476443, 2.927893, 27.300349], [2.476443, 2.927893, 35.406771], [2.476443, 2.927893, 43.513193], [1.233996, 1.618288, 29.610087], [1.233996, 1.618288, 37.716509], [1.233996, 1.618288, 45.822931], [4.087996, 1.235712, 29.043823], [4.087996, 1.235712, 37.150245], [4.087996, 1.235712, 45.256667], [1.620004, 4.472288, 29.610087], [1.620004, 4.472288, 37.716509], [1.620004, 4.472288, 45.822931], [4.474004, 4.089712, 29.043823], [4.474004, 4.089712, 37.150245], [4.474004, 4.089712, 45.256667], [5.330443, 5.634107, 23.247138], [5.330443, 5.634107, 31.35356], [5.330443, 5.634107, 39.459982], [5.330443, 5.634107, 47.566404], [3.231557, 2.780107, 31.35356], [3.231557, 2.780107, 39.459982], [3.231557, 2.780107, 47.566404], [0.0, 0.0, 25.273744], [0.0, 0.0, 33.380166], [0.0, 0.0, 41.486588], [2.854, 2.854, 25.273744], [2.854, 2.854, 33.380166], [2.854, 2.854, 41.486588], [2.854, 2.854, 0.0], [0.0, 0.0, 29.326955], [0.0, 0.0, 37.433377], [0.0, 0.0, 45.539799], [2.854, 2.854, 29.326955], [2.854, 2.854, 37.433377], [2.854, 2.854, 45.539799], [2.884864, 5.556154, 27.300349], [2.884864, 5.556154, 35.406771], [2.884864, 5.556154, 43.513193], [5.677136, 2.702154, 27.300349], [5.677136, 2.702154, 35.406771], [5.677136, 2.702154, 43.513193], [2.823136, 0.151846, 23.247138], [2.823136, 0.151846, 31.35356], [2.823136, 0.151846, 39.459982], [2.823136, 0.151846, 47.566404], [0.030864, 3.005846, 31.35356], [0.030864, 3.005846, 39.459982], [0.030864, 3.005846, 47.566404]]}, "structure_after_relaxing_A": {"symbols": ["O", "O", "O", "O", "O", "O", "O", "O", "O", "O", "O", "O", "O", "O", "O", "O", "O", "O", "O", "O", "O", "O", "O", "O", "O", "O", "O", "O", "O", "O", "O", "O", "O", "Zr", "Zr", "Zr", "Zr", "Zr", "Zr", "Zr", "Zr", "Zr", "Zr", "Zr", "Pb", "Pb", "Pb", "Pb", "Pb", "Pb", "Pb", "Pb", "Pb", "Pb", "Pb", "O", "O", "O", "O", "O", "O", "O", "O", "O", "O", "O", "O", "O", "O", "O", "O", "O", "O", "O", "O", "O", "O", "O", "O", "O", "O", "O", "O", "O", "O", "O", "O", "O", "O", "O", "O", "O", "O", "O", "Sn", "Sn", "Sn", "Sn", "Sn", "Sn", "Sn", "Sn", "Sn", "Sn", "Sn", "Sn", "Sn", "Sr", "Sr", "Sr", "Sr", "Sr", "Sr", "Sr", "Sr", "Sr", "Sr", "Sr", "Sr", "Sr"], "cell": [[5.708, 0.0, 0.0], [0.0, 5.708, 0.0], [0.0, 0.0, 49.59301]], "positions": [[1.245234, 1.629819, 49.337146], [1.137531, 1.714805, 8.220663], [1.138642, 1.713688, 16.670756], [3.991531, 1.139195, 8.686346], [3.99033, 1.136978, 17.135876], [1.63156, 4.463904, 49.338739], [1.716469, 4.568805, 8.220663], [1.713023, 4.564702, 16.678728], [4.570469, 3.993195, 8.686346], [4.577221, 3.987184, 17.142144], [0.323715, -0.002869, 2.133523], [0.337123, 0.049406, 10.566881], [0.329297, 0.071751, 19.023069], [2.526172, 2.890498, 2.109829], [2.516877, 2.903406, 10.566881], [2.523793, 2.85171, 19.021396], [1.131906, 1.722736, 4.453522], [1.137531, 1.714805, 12.913099], [1.175541, 1.682625, 21.40664], [3.978829, 1.128622, 3.994536], [3.991531, 1.139195, 12.447416], [3.977709, 1.122924, 20.940996], [1.721136, 4.573036, 4.460863], [1.716469, 4.568805, 12.913099], [1.723221, 4.573259, 21.372797], [4.581863, 3.983389, 4.000198], [4.570469, 3.993195, 12.447416], [4.580768, 3.984571, 20.885739], [5.370166, 5.659105, 6.342368], [5.370877, 5.658594, 14.793633], [3.188522, 2.807136, 6.334137], [3.191123, 2.804594, 14.793633], [3.18509, 2.796308, 23.227156], [0.004915, 0.018197, 0.030857], [0.0, 0.0, 8.453505], [0.001074, 0.001528, 16.909171], [2.854, 2.854, 8.453505], [2.854564, 2.859802, 16.908048], [0.004904, 0.012077, 4.228895], [0.0, 0.0, 12.680257], [-0.002612, -0.005028, 21.141933], [2.849859, 2.860399, 4.218824], [2.854, 2.854, 12.680257], [2.857744, 2.87411, 21.128854], [2.852444, 5.64959, 2.1068], [2.835691, 5.605666, 10.566881], [2.840944, 5.662629, 19.044032], [-0.008234, 2.833299, 2.110911], [0.018309, 2.751666, 10.566881], [0.019005, 2.753275, 19.006085], [2.874306, 0.103148, 6.341807], [2.872309, 0.102334, 14.793633], [5.687367, 2.962422, 6.340606], [5.689691, 2.956334, 14.793633], [5.726788, 2.922361, 23.238341], [1.240736, 1.613273, 24.992056], [1.233996, 1.618288, 33.097034], [1.233821, 1.618328, 41.20333], [4.087109, 1.234307, 25.54121], [4.087996, 1.235712, 33.663298], [4.087811, 1.234484, 41.769699], [4.030607, 1.206342, 0.249772], [1.649074, 4.498443, 25.019797], [1.620004, 4.472288, 33.097034], [1.620696, 4.472143, 41.202584], [4.463671, 4.100716, 25.582129], [4.474004, 4.089712, 33.663298], [4.475308, 4.088619, 41.769271], [4.497454, 4.039754, 0.252856], [0.373344, 0.083164, 27.296311], [0.377557, 0.073893, 35.406771], [0.37893, 0.07236, 43.511318], [2.477426, 2.913519, 27.297783], [2.476443, 2.927893, 35.406771], [2.477666, 2.928871, 43.514458], [1.233671, 1.617735, 29.61042], [1.233996, 1.618288, 37.716509], [1.237091, 1.615747, 45.82172], [4.088328, 1.234499, 29.047017], [4.087996, 1.235712, 37.150245], [4.086927, 1.232416, 45.257443], [1.62185, 4.472816, 29.60293], [1.620004, 4.472288, 37.716509], [1.621778, 4.470835, 45.825351], [4.475628, 4.087231, 29.04226], [4.474004, 4.089712, 37.150245], [4.478069, 4.084657, 45.259379], [5.374504, 5.680405, 23.227821], [5.331768, 5.63187, 31.352595], [5.330443, 5.634107, 39.459982], [5.364031, 5.646827, 47.561917], [3.230488, 2.781444, 31.352934], [3.231557, 2.780107, 39.459982], [3.230709, 2.780936, 47.571055], [-0.003593, -0.013664, 25.267496], [0.0, 0.0, 33.380166], [0.000322, -0.000537, 41.48558], [2.860555, 2.85852, 25.27073], [2.854, 2.854, 33.380166], [2.854265, 2.853606, 41.487698], [2.850193, 2.86248, 0.030935], [-8e-05, -0.001174, 29.324946], [0.0, 0.0, 37.433377], [0.000769, -0.001743, 45.534949], [2.854506, 2.85255, 29.325541], [2.854, 2.854, 37.433377], [2.856968, 2.852876, 45.544279], [2.882742, 5.558837, 27.300631], [2.884864, 5.556154, 35.406771], [2.885418, 5.554709, 43.513424], [5.678414, 2.696291, 27.302594], [5.677136, 2.702154, 35.406771], [5.678574, 2.701073, 43.512588], [2.827161, 0.151841, 23.244412], [2.823109, 0.15119, 31.352484], [2.823136, 0.151846, 39.459982], [2.833528, 0.152826, 47.561602], [0.030593, 3.005288, 31.35349], [0.030864, 3.005846, 39.459982], [0.03476, 3.004289, 47.557503]]}}, "run_times": ["r²SCAN relaxation of a strained layer in the DFT code, 4 runs (20 atoms): 26 to 38 s each on 16 vCPUs (AMD EPYC).", "r²SCAN bands and permittivity of a strained layer in the DFT code, 2 runs (20 atoms): 55 to 63 s each on 16 vCPUs (AMD EPYC).", "r²SCAN, HSE06, dielectric-dependent hybrid and spin–orbit levels of a strained layer in the DFT code, 2 runs (20 atoms): 204 to 312 s each on 16 vCPUs (AMD EPYC, Intel Xeon).", "r²SCAN relaxation of the superlattice (120 atoms): 326 s on 16 vCPUs (Intel Xeon)."]}